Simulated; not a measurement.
{"step": "CH3CH(CH2)OH* → CH3C(CH2)OH* + H*", "face": "Pt(111)", "about": "Part of a network of reactions for the thermal atomic layer deposition of Pt on itself. The slab was cut from the crystal at rev-vdW-DF2's lattice (a = 3.954 Å), and is 6.8 Å thick, with its lowest 50% of atoms held. In rev-vdW-DF2's tests of this slab with Cl, CO and an adatom, a finer k-mesh than the energies' moved an energy of adsorption by up to 0.02 eV (1.5%), a wider cell (where the site was the same) by 0.03 eV (1.7%), and more held layers by 0.04 eV (2.7%), where the percentages are of those energies' mean size.", "method": "Plane-wave PAW DFT in our DFT code. rev-vdW-DF2 made the structures and vibrations, from starts that learned potentials proposed, and r²SCAN+rVV10, optB88-vdW and RPBE are single points on those structures. optB88-vdW is close kin to rev-vdW-DF2, so their agreement shows little, and RPBE has no dispersion, so it binds large fragments too weakly. A star marks what is adsorbed. Each fragment is alone in its cell on a clean face, where a film that grows is crowded and rough. Energies are electronic, with no zero-point energy unless they say so. The slab is Pt76, with its lowest 38 atoms held, in a cell of 1.29 nm² by 25 Å, with a dipole correction. Its k-mesh is 2×2 shifted for structures and 3×3 shifted for energies, which are extrapolated from a Gaussian smearing of 0.2 eV. Each energy had a search for lower electronic states. rev-vdW-DF2's also tested for a magnet, and the other methods have spin only where it found one. Wavenumbers are with the slab held still, so by the reduced mass the stretch of a bond to one of its atoms is too low, by up to about half where that atom is much the lighter. Reactants and products are each at their lowest found, and apart, from runs that aren't among those timed here. Atoms count as bonded within 1.22 times the sum of their covalent radii plus 0.1 Å, and hollows of different stacking aren't told apart.", "search": "The learned potential PET-MAD began 18 scans and 40 guesses with the bonds half made, and refined the lowest, which it also tried at 24 other places. Another learned potential climbed from 32 copies of the lowest tops. DFT tried 3 of the lowest paths, and a lower one may exist. Moves between sites and conformers are taken to be faster than the step. One calculator jumped between all these structures, which is the likely cause of any warning on its trajectory's energy.", "known_errors": ["Against 15 barriers of small molecules on Ru, Rh, Ir and NiAl, derived from measurements (three are those of functionals that match molecular beams, one of them RPBE), the mean absolute error was 0.41 eV (46% of the mean size) in rev-vdW-DF2, 0.50 (55%) in r²SCAN+rVV10, 0.35 (39%) in optB88-vdW and 0.16 (18%) in RPBE. On average rev-vdW-DF2 put the 7 from the gas 0.56 eV (77%) too low, the 5 splittings on the surface 0.29 eV (31%) too low and the 3 recombinations 0.28 eV (22%) too high. In rev-vdW-DF2, 29 differences between them of over 0.2 eV (0.87 on average) were 58% off, and 86% had the right sign. So rev-vdW-DF2 missed our pass mark (0.2 eV and 25%, with differences under 50% off and 85% right in sign). RPBE met it. Trends between faces are barely tested. No measured case had a halogen, a precursor or a large ligand, or was on Mo or a silicide.", "A random 162 steps were searched again on PET-MAD alone, about three times as hard and from another seed. In rev-vdW-DF2 its top was over 0.1 eV lower (about 14% of a typical barrier) in 24, and that much higher in 11. Only 10 of the lower ones were converged saddles that lead to the products, and those were at most 0.5 eV lower.", "As a test of the program alone, VASP made r²SCAN+rVV10 single points on the same structures for 1099 steps of smaller fragments without spin. Its barriers differed from our DFT code's by a mean 0.004 eV (0.6% of their mean size), and by at most 0.03."], "outcome": "The top is a saddle that was converged on DFT's forces, with a negative curvature along its mode. DFT relaxations from its two sides gave the structures before and after it. Those could stop at 0.05 eV/Å, so either may be a shelf and no true minimum.", "top_above_the_reactants_eV": {"rev-vdW-DF2": 0.32, "r²SCAN+rVV10": 0.37, "optB88-vdW": 0.37, "RPBE": 0.35, "range": "0.05 eV, 14% of their mean size (0.05 eV without RPBE)"}, "reaction_energy_eV": {"rev-vdW-DF2": -0.37, "r²SCAN+rVV10": -0.45, "optB88-vdW": -0.28, "RPBE": -0.17, "range": "0.28 eV, 88% of their mean size (0.17 eV without RPBE)", "signs": "agree"}, "rates": {"about": "By transition-state theory, at kT/h over the highest in free energy of the top and the two sides, with no tunnelling, diffusion or count of equivalent paths. Where two fragments meet, a constant is per site, and is to be multiplied by both coverages. The adsorbate's atoms vibrate harmonically on a rigid slab, with imaginary modes and those under 50 cm⁻¹ raised to that, which understates the entropy of what is loosely bound.", "°C": [200, 300, 400], "forward": {"rev-vdW-DF2_zero_point_change_to_the_top_eV": -0.19, "rev-vdW-DF2_prefactor_over_the_top_at_300_°C_per_s": "1.2e+13", "log10_rate_constant_per_s": {"rev-vdW-DF2": [11.5, 11.9, 12.1], "r²SCAN+rVV10": [11.1, 11.5, 11.8], "optB88-vdW": [11.0, 11.5, 11.8], "RPBE": [11.3, 11.7, 12.0], "range": [0.5, 0.4, 0.3], "range_without_RPBE": [0.5, 0.4, 0.3]}}, "backward": {"rev-vdW-DF2_zero_point_change_to_the_top_eV": 0.01, "rev-vdW-DF2_prefactor_over_the_top_at_300_°C_per_s": "2.0e+13", "log10_rate_constant_per_s": {"rev-vdW-DF2": [5.8, 7.1, 8.1], "r²SCAN+rVV10": [4.4, 6.0, 7.1], "optB88-vdW": [6.2, 7.5, 8.4], "RPBE": [7.7, 8.7, 9.4], "range": [3.3, 2.7, 2.3], "range_without_RPBE": [1.8, 1.5, 1.3]}}}, "in_rev-vdW-DF2": {"apart": {"CH3CH(CH2)OH*": "C to 1 Pt; O to 1 Pt", "CH3C(CH2)OH*": "C to 1 Pt (×2)", "H*": "H to 3 Pt"}, "along_the_path": {"before": {"eV_against_the_top_on_the_structures_mesh": -0.11, "parting_C4–H5_Å": 1.19, "bonded": "C to 1 Pt; H to 1 Pt"}, "top": {"eV_against_the_top_on_the_structures_mesh": 0.0, "parting_C4–H5_Å": 1.57, "bonded": "C to 1 Pt; H to 1 Pt"}, "after": {"eV_against_the_top_on_the_structures_mesh": -0.37, "parting_C4–H5_Å": 2.81, "bonded": "C to 1 Pt; H to 1 Pt"}}, "at_the_top": {"bonds_to_the_slab_Å": {"C1–Pt(s)": [2.09], "H5–Pt(s)": [1.64]}, "own_bonds_Å": {"C1–C4": 1.48, "C4–C6": 1.5, "C4–O10": 1.33}, "bader_charge_e": 0.3, "bader_charges_e": {"C1": -0.06, "C4": 0.62, "C6": 0.04, "O10": -1.07}, "work_function_eV": {"clean": 5.95, "with_it": 5.1}, "d_band_centre_of_the_bonded_atoms_when_clean_eV": -2.18, "largest_move_of_a_slab_atom_Å": 0.17, "wavenumbers_cm-1": "559i 57 82 98 146 189 226 321 444 477 568 623 696 717 825 961 968 1026 1050 1112 1296 1340 1361 1396 1421 1428 1695 2932 2947 3017 3024 3058 3082", "structure_Å": "C1 0.00 0.00 2.24; H2 -0.20 -1.02 2.60; H3 -0.82 0.68 2.51; C4 1.28 0.48 2.81; H5 1.90 1.39 1.69; C6 1.27 1.60 3.81; H7 2.29 1.96 4.00; H8 0.84 1.22 4.75; H9 0.64 2.43 3.45; O10 2.27 -0.39 3.03; H11 2.28 -1.09 2.30; Pt(s) -0.12 -0.20 0.16; Pt(s) 2.10 1.47 0.07"}}, "run_times": ["a search for a fragment's poses with the learned potential PET-MAD (87 atoms): 685 s on 16 vCPUs (AMD EPYC).", "a search for a step's saddles with the learned potential PET-MAD (87 atoms): 1,336 s on 16 vCPUs (AMD EPYC).", "rev-vdW-DF2 search for a saddle and its ends in our DFT code, with the learned potential PET-MAD choosing the steps, 2 runs (87 atoms): 718 to 1,571 s each on 16 vCPUs (AMD EPYC, Intel Xeon).", "rev-vdW-DF2 relaxation of a slab in our DFT code (76 atoms): 85 s on 16 vCPUs (Intel Xeon).", "rev-vdW-DF2 single point on a slab in our DFT code, with a search for lower electronic states, 3 runs (76 to 87 atoms): 26 to 893 s each on 16 vCPUs (AMD EPYC, Intel Xeon).", "r²SCAN+rVV10 single point on a slab in our DFT code, with a search for lower electronic states, 2 runs (76 to 87 atoms): 201 to 229 s each on 16 vCPUs (AMD EPYC).", "optB88-vdW single point on a slab in our DFT code, with a search for lower electronic states, 2 runs (76 to 87 atoms): 89 to 106 s each on 16 vCPUs (AMD EPYC).", "RPBE single point on a slab in our DFT code, with a search for lower electronic states, 2 runs (76 to 87 atoms): 88 to 143 s each on 16 vCPUs (Intel Xeon).", "searches for saddles and their ends with a learned potential, and not DFT (87 atoms): 23 s on one shared H100.", "rev-vdW-DF2 force constants of an adsorbate by finite differences in our DFT code, 2 runs (87 atoms): 697 to 2,418 s each on 16 vCPUs (AMD EPYC, Intel Xeon)."]}